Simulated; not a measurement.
{"formula": "Rh2Bi3", "space_group": "P6_3/mmc", "property": "electric field gradients and quadrupole couplings", "method": {"name": "r²SCAN", "program": "dft", "known_error": "In our tests on 74 crystals, 83 quadrupole couplings of various elements lay typically 10% from the measured ones, and within 25% four times in five, though small ones can be far off."}, "notes": ["The gradients are for atoms at rest. Vzz is the tensor's principal value of largest size. A coupling is the size of eQVzz/h, for the isotope's tabulated quadrupole moment Q (Stone, IAEA, INDC(NDS)-0833, 2021, and for Bi arXiv:2503.19488). A site's number counts its element's sites in the structure's order. The gradients are calculated with harder PAW data than usual, which can change the gradients at elements other than Bi by about a tenth.", "Spin–orbit coupling is left out, which can move the gradients at and beside Bi. In our tests it moved some heavy elements' by next to nothing, and Bi's in Bi₂Se₃ by over half."], "caution": "Some of these results are doubtful; see the notes after them.", "structure": {"cell": {"a": 4.471, "c": 13.511}, "sites": [["Rh", "4f", "1/3", "2/3", 0.1468], ["Bi", "2b", 0, 0, 0.25], ["Bi", "4f", "1/3", "2/3", 0.5744]], "relaxed_in": "r²SCAN", "starting_structure": "a calculated one, made by putting other elements into a structure from the Materials Project or the Crystallography Open Database and relaxing it with the learned potential PET-OMat"}, "values": {"sites": {"Rh": {"Vzz_1e21_V_per_m2": -1.02, "asymmetry": 0.0}, "Bi1": {"Vzz_1e21_V_per_m2": 27.8, "asymmetry": 0.0, "Vzz_axis": "along c", "isotope": "209Bi", "quadrupole_coupling_size_MHz": 283, "highest_NQR_line_MHz": 47.2}, "Bi2": {"Vzz_1e21_V_per_m2": 22.9, "asymmetry": 0.0, "Vzz_axis": "along c (towards a neighbouring Rh)", "isotope": "209Bi", "quadrupole_coupling_size_MHz": 234, "highest_NQR_line_MHz": 39.0}}}, "ground_state": {"method": "r²SCAN", "program": "dft", "energy_above_hull_meV_per_atom": 99, "magnetic_order": "none"}, "notes_on_the_results": {"notes": ["By Löwdin's projections, Bi1's p orbital along the axis of Vzz holds 0.97 electrons, and the two across it 1.09 each on average; Bi2's p orbital along the axis of Vzz holds 0.95 electrons, and the two across it 1.02 each on average. These counts move charge from anions to cations, so they compare only between sites with like neighbours, and to about 0.03 electron. In our tests an imbalance of under 0.2 electron followed the gradient poorly.", "At Rh, a coarser mesh of k-points may change the gradient by up to a quarter, or by 0.04 × 10²¹ V/m² where it is small.", "The remaining notes are on the crystal's structure and ground state.", "Another structure of this formula, one from Alexandria in space group R-3c, lies 33 meV per atom below the crystal."]}, "run_times": {"this_property": ["r²SCAN single point with electric field gradients (10 atoms, 1,944 k-points, 800 eV cutoff): 44 s on 16 vCPUs (AMD EPYC).", "r²SCAN single point with electric field gradients (10 atoms, 980 k-points, 800 eV cutoff): 47 s on 4 vCPUs (AMD EPYC).", "r²SCAN single point (10 atoms, 484 k-points): 24 s on 4 vCPUs (AMD EPYC).", "Together these used 16 vCPU-minutes."]}}